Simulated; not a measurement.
{"formula": "BaSrPdGa", "space_group": "R3m", "property": "magnetic ground state among collinear orders", "method": {"name": "r²SCAN+rVV10", "program": "dft", "known_error": "On metals with no moment on V to Ni or in an f shell in our tests, it told rightly whether a magnet has a net moment or is an antiferromagnet in 4 of 7, gave moments to 7 of 18 that have no magnetic order, and made weak magnets' moments several times too large. Its competing phases and elements may have used any of our builds. Put on one zero, their energies agreed within 0.13 meV per atom in nine of ten, but about one magnetic run in fifty ended in another state."}, "notes": ["The moments are spins alone, and a site's is that within a sphere whose radius is about 0.4 of its atom's shortest bond."], "caution": "Some of these results are doubtful; see the notes after them.", "values": {"magnetic_order": "ferromagnetic", "kind_of_order_is_decided_in_this_method": false, "net_moment_μB_per_formula_unit": 0.18, "magnetisation_T": 0.015, "site_moments_μB": {"Pd": 0.07, "Ga": 0.06}, "spin_polarisation_at_fermi_level_percent": -26, "list_of_orders": [{"order": "parallel spins", "energy_meV_per_magnetic_atom": 0}, {"order": "no moments", "energy_meV_per_magnetic_atom": 18.3}]}, "structure": {"cell": {"a": 4.468, "c": 24.705}, "sites": [["Ba", "3a", 0, 0, 0], ["Sr", "3a", 0, 0, 0.1687], ["Pd", "3a", 0, 0, 0.4204], ["Ga", "3a", 0, 0, 0.7554]], "relaxed_in": "r²SCAN+rVV10", "starting_structure": "a calculated one from the Alexandria database"}, "ground_state": {"method": "r²SCAN+rVV10", "program": "dft", "energy_above_hull_meV_per_atom": 35}, "notes_on_the_results": {"notes": ["By their coarse meshes of k-points, the list's energies can be several meV off.", "The polarisation is averaged over about 0.1 eV, and is negative since it favours the minority spin.", "The magnetic order is undecided, since no order with opposed spins was tried. The values are for parallel spins. DFT often gives a metal weak moments that the real one lacks, so this one's may not be real.", "This is the lowest state found from two collinear starts. The list's distances and energies, per Pd, are from rougher runs with fewer k-points, on the structure relaxed from parallel spins. With the two compared states relaxed and with the full k-points, the best other state lies 14.7 meV per Pd higher."]}}